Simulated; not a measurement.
{"film": "amorphous InGaZnO₄ (cooled at 270 K/ps)", "defect": "one H in an oxygen vacancy", "method": "Plane-wave PAW DFT in VASP 6.6.1, with the potentials In_d, Ga_d_GW, Zn, O and H, at 450 eV, in a periodic amorphous cell of about 72 metal atoms, made self-consistent at the one k-point (¼, ¼, ¼). Each run begins with a rough one in PBEsol, which in a charged cell gives a BRMIX warning, as it starts from neutral atoms. Every run is a single point at a structure that r²SCAN relaxed in our DFT code, in a cell that a learned potential had quenched. A defect's structure is a minimum from a search about one site. It needn't be the lowest there, nor its charge the stable one. The cell has one defect for about 100 O, and a uniform background cancels any charge. Its O are matched to the perfect film's by the least movement, which also names any vacant site, and a distance from the defect is from the nearest of that site and its H. r²SCAN and LAK are meta-GGAs, and HSE06 is a screened hybrid. A shift is a core electron's binding energy, as XPS sees it, less its element's mean in the perfect cell. An initial-state shift has no hole, and is that of the depth of r²SCAN's 1s level, for the metals too. A shift with the hole comes from the cost in total energy of taking an electron from one atom's O 1s, In 3d, Ga 2p or Zn 2p shell and out of the cell, while the valence electrons relax, without spin, and the atoms and the other core electrons are held. That cost less the 1s level's depth is set against its mean over eight O, or two atoms of that metal, drawn at random from the perfect cell, and the difference is added to the initial-state shift. A defect's cell is aligned with the perfect one on the levels of the half of the atoms that lie furthest from the defect. The atoms described are any hydroxyl's O, the nearest metal to any H on metal and, where electrons are trapped, the nearby metal or pair of metals whose spheres gain most s electrons in r²SCAN. Beside an H, those must also match the metals that hold the electrons in our DFT code. If that leaves no O or no metal, the most changed one is added, which is that within 4 Å whose 1s level the defect moves most, up or down. In, Ga and Zn count as bonded to O within 2.65, 2.35 and 2.5 Å, and to H within 2.45, 2.2 and 2.25, and H to O within 1.3.", "film's_making": "The film is modelled by 8 cubic, periodic and stoichiometric cells of 168 atoms, with no surface and no hydrogen of their own. A learned potential cooled each from a melt, at 270 K/ps from 1,900 to 700 K, at no pressure. r²SCAN relaxed the cells to zero pressure, though a cube keeps a shear stress of about 1 GPa, and aged them: it put a vacancy (neutral, and +2) or a proton at each O, or a hydride beside each metal atom, relaxed, undid that and relaxed again, and kept any form that was over 0.04 eV lower with no O–O or metal–metal bond. A wider search can still find lower ones. A sputtered or ALD film isn't made so, and its structure may differ.", "known_errors": "An initial-state shift can have the wrong sign beside a defect: in our first 450 or so defects, r²SCAN's hole added 0.4 to 1.0 eV at a hydroxyl, and took 0.3 to 1.0 eV from a metal with trapped electrons, 0.2 ± 0.1 from a hydride's metal and 0.1 ± 0.2 from an O beside a vacancy. Beside a charged defect that was alone, with no free carriers, the shifts would be roughly 0.2 eV higher for each positive charge and lower for each negative one, which can be 100% of them, and that isn't added. The few drawn atoms leave the zero of the shifts with a hole unsure by about 0.04 eV, or 8% of a shift of 0.5 eV. In five defects' cells, a cutoff of 600 eV or four k-points moved r²SCAN's shifts by at most 0.01 eV, or 2% of their mean size. Between gases, such shifts were within about 5% of those of PySCF with all electrons, though each metal had only two or three gases. No larger cell was tried, and no second code has repeated a film.", "lab_check": "Against hydroxyls' measured O 1s shifts in eight crystalline hydroxides and oxyhydroxides, r²SCAN's were 14% (0.16 eV) off on average, mostly too small, which passes our bar of 25%. LAK's and HSE06's were 12% off. In amorphous InGaZnO₄, ZnGa₂O₄ and ZnAl₂O₄, seven separations of O 1s from a metal's line, less the same in that metal's own oxide, were 92% (0.23 eV) off in r²SCAN, which misses that bar, though the sources themselves scatter by 0.1 to 0.3 eV. The shifts of metal–metal bonds in GaSe and InSe had the right sign and were 33% too small, but are too few for a test. No shift at a vacancy or a hydride was checked.", "series": "XPS shifts: single H atoms in oxygen vacancies in amorphous InGaZnO₄ (cooled at 270 K/ps)", "cell": {"name": "cell 4, site 121", "atoms_with_no_defect": "In24 Ga24 Zn24 O96", "side_Å": 12.87, "film's_density_g/cm³": 5.75}, "charge": "+1", "hydrogen_is": "H on metal", "metals_about_the_vacant_site_in_the_perfect_film": "InGaZn", "atoms_within_4_Å_of_the_defect_or_described_below,_by_their_numbers_in_this_cell,_xyz_in_Å": "the vacant site: 0.24 -0.03 0.01; H 167: 0.00 0.00 0.00; Zn 62: -0.25 1.73 0.42; Ga 42: 0.11 -0.72 1.69; In 2: -0.67 -0.19 -2.02; O 150: 0.56 1.18 2.18; O 124: 0.84 1.25 -2.19; O 76: 0.52 -2.50 0.83; O 108: -1.70 -0.86 1.96; O 164: -2.21 1.78 0.85; O 119: -2.14 -1.65 -1.28; O 92: 0.33 -2.02 -2.30; O 123: 2.74 -1.36 -1.26; Ga 39: -2.59 -1.71 0.54; Zn 50: 2.68 1.30 -1.54; Ga 32: 2.17 -2.60 -0.03; O 116: 2.36 2.49 -0.07; O 115: -2.42 1.09 -2.15; O 109: 1.06 -1.33 3.16; O 152: -0.55 3.46 -0.47; Ga 30: 2.02 -1.88 -2.92", "about_this_form": ["The perfect film here is a lower form of the cell, to which the search for this defect led, though the drawn atoms are the first form's."], "atoms": [{"line": "O 1s of atom 150", "is": "the most changed O within 4 Å", "neighbours_(and_how_many_O_each_metal_has)": "Zn at 2.01 Å (3 O), Ga at 2.02 Å (4 O), Zn at 2.08 Å (4 O), In at 2.19 Å (5 O)", "from_the_defect_Å": 2.51, "in_the_perfect_film": "Zn at 1.98 Å (4 O), Zn at 2.01 Å (4 O), In at 2.13 Å (5 O), Ga at 2.17 Å (5 O)", "moved_from_there_Å": 0.24, "initial-state_shift_in_r²SCAN_eV": 0.04, "of_which_the_change_from_the_perfect_film_eV": 0.54, "shift_with_the_hole_eV": {"r²SCAN": -0.08, "LAK": -0.07, "HSE06": -0.08}}, {"line": "Zn 2p of atom 62", "is": "the nearest metal to an H on metal", "neighbours": "O at 1.97, 2.01 and 2.01 Å; H at 1.80 Å; nearest metal Ga at 2.78 Å", "from_the_defect_Å": 1.8, "in_the_perfect_film": "O at 1.93, 1.98, 2.01 and 2.07 Å; nearest metal Ga at 2.79 Å", "moved_from_there_Å": 0.11, "initial-state_shift_in_r²SCAN_eV": 0.68, "of_which_the_change_from_the_perfect_film_eV": 0.92, "shift_with_the_hole_eV": {"r²SCAN": 0.44, "LAK": 0.47, "HSE06": 0.43}}], "other_atoms_within_4_Å": {"columns": "the atom (and its neighbours), its distance from the defect in Å, its initial-state shift in r²SCAN, and the change in that from the perfect film, in eV", "rows": ["Ga 42 (4 O and 1 H, was 5 O) 1.82 0.41 0.60", "In 2 (5 O and 1 H, was 6 O) 2.13 0.22 0.58", "O 124 (InGaZn) 2.61 -0.10 0.44", "O 76 (Ga2Zn, was Ga2Zn2) 2.62 0.67 0.27", "O 108 (InGa2) 2.73 0.09 0.13", "O 164 (In3Zn) 2.96 -0.38 0.14", "O 119 (In3Ga) 3.00 0.46 0.14", "O 92 (In2Ga) 3.05 -0.04 0.16", "O 123 (Ga2Zn) 3.09 0.49 0.09", "Ga 39 (4 O) 3.15 -0.25 0.01", "Zn 50 (3 O) 3.17 0.39 0.23", "Ga 32 (4 O) 3.22 0.33 0.03", "O 116 (In2Zn) 3.29 -0.13 0.06", "O 115 (In2Ga) 3.41 -0.22 0.11", "O 109 (In2GaZn) 3.51 0.17 0.11", "O 152 (In2Zn2) 3.53 -0.04 0.04", "Ga 30 (4 O) 3.89 -0.09 0.07"]}, "initial-state_shifts_in_r²SCAN_of_the_cell's_95_O": {"mean_change_from_the_perfect_film_of_the_12_within_4_Å_eV": 0.19, "greatest_eV": {"here": 0.77, "at_the_same_sites_in_the_perfect_film": 0.73}, "number_over_+0.8_eV": {"here": 0, "at_the_same_sites_in_the_perfect_film": 0}}, "rough_addition_to_the_shifts_beside_the_defect_if_it_were_alone,_with_no_background_or_free_carriers,_as_a_point_charge_in_the_film's_calculated_static_permittivity_eV": 0.21, "mean_seconds_for_one_hole_on_16_vCPUs,_with_the_last_two_starting_from_r²SCAN's_orbitals": {"the start in PBEsol": 267, "r²SCAN": 414, "LAK": 419, "HSE06": 2713}, "run_times": ["r²SCAN ground state, with core levels and field gradients, in VASP, 2 runs (168 atoms): 750 to 859 s each on 16 vCPUs (AMD EPYC).", "single points with a core hole in r²SCAN, then LAK, then HSE06, in VASP, 2 runs (168 atoms): 3,810 to 3,818 s each on 16 vCPUs (AMD EPYC).", "LAK ground state, with core levels and field gradients, in VASP (168 atoms): 727 s on 16 vCPUs (Intel Xeon).", "HSE06 ground state, with core levels and field gradients, in VASP (168 atoms): 3,420 s on 16 vCPUs (Intel Xeon)."]}